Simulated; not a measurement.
{"formula": "ScHfCu", "space_group": "P4/nmm", "property": "magnetic ordering temperature, exchange couplings and magnons", "method": {"name": "r²SCAN linear response, with a classical Monte Carlo", "program": "The DFT code and UppASD 6.0.2"}, "notes": ["The spins are turned slightly, with all the electrons free to relax, and the energy is mapped on E = −Σ J e·e over pairs of unit vectors, so a positive J favours parallel spins.", "The model leaves out anisotropy, which can hold a collinear order against a small gain.", "The Curie–Weiss temperature is much rougher than an ordering temperature, and can have the wrong sign where couplings compete.", "A coupling's neighbours are the number of such pairs that an atom of its first site has, on average.", "The values leave out spin–orbit coupling.", "The remaining notes are on the crystal's structure and ground state.", "r²SCAN can give a metal moments that are too large, or that the real one lacks, and can choose the wrong order."], "caution": "Some of these results are doubtful; see the notes after them.", "values": {"curie_temperature_K": null, "mean_field_temperature_K": null, "curie_weiss_temperature_K": 389, "model_keeps_the_order": false, "magnon_bandwidth_meV": null, "mean_spins_with_what_they_induce_μB": {"Sc": 0.81}, "chief_couplings": [{"pair": "Sc–Sc", "distance_Å": 3.19, "neighbours": 4, "J_meV": 8.8}, {"pair": "Sc–Sc", "distance_Å": 3.27, "neighbours": 4, "J_meV": 30.0}, {"pair": "Sc–Sc", "distance_Å": 4.51, "neighbours": 4, "J_meV": -9.9}, {"pair": "Sc–Sc", "distance_Å": 5.57, "neighbours": 8, "J_meV": -2.8}, {"pair": "Sc–Sc", "distance_Å": 6.37, "neighbours": 4, "J_meV": -1.1}, {"pair": "Sc–Sc", "distance_Å": 7.13, "neighbours": 8, "J_meV": 0.9}, {"pair": "Sc–Sc", "distance_Å": 9.17, "neighbours": 4, "J_meV": 0.5}]}, "structure": {"origin_choice": 2, "cell": {"a": 3.187, "c": 11.257}, "sites": [["Sc", "2c", 0.25, 0.25, 0.105], ["Hf", "2c", 0.25, 0.25, 0.4066], ["Cu", "2c", 0.25, 0.25, 0.7443]], "relaxed_in": "r²SCAN", "starting_structure": "a calculated one from the Open Quantum Materials Database"}, "ground_state": {"method": "r²SCAN", "program": "dft", "energy_above_hull_meV_per_atom": 52, "magnetic_order": "ferromagnetic", "kind_of_order_is_decided_in_this_method": false}, "notes_on_the_results": {"notes": ["In this calculation it is a metal.", "All of one atom's couplings add up to: Sc +101 meV. The model fades them out between 12 and 24 Å, and each sum is of the faded ones, though the chief couplings are given whole.", "Cooled in UppASD, the model ends in a spiral with a period of about 14 Å, 2.2 meV per spin below this order. That gain is 4.1% of the cooled state's energy. In that state the Sc–Sc pairs at 3.27 Å that are parallel in this order have a mean cosine of +0.74, and the Sc–Sc pairs at 4.51 Å that are parallel in this order have a mean cosine of +0.09.", "In a classical Monte Carlo (UppASD) the cooled state orders at 97 K, against 406 K in mean field. Since that state isn't the collinear order that was calculated, neither of its temperatures is given as a value. Couplings from small turns may not hold so far from the calculated order, so they suggest only that turning some spins would lower it. Moments this small change their size as they turn, which the model leaves out, so the temperatures may be wrong by a factor of two or more.", "The response is on a k-mesh of 972 points, with a smearing of 0.1 eV.", "A metal's distant couplings converge slowly. In our test on 142 metals of up to 16 atoms, by the force theorem, a k-mesh 1.5 times as fine, with the couplings faded out by 36 Å, changed the mean-field temperature by a median 1%. It changed those stiffnesses and magnon speeds that we would give as values by a median 3%, and one in ten by over 14%, and it reversed the order's stability against small turns in 9 of the metals.", "The remaining notes are on the crystal's structure and ground state.", "The magnetic order is undecided, since the lowest states are too close to rank with confidence."]}, "run_times": {"this_property": ["r²SCAN single point (6 atoms, 144 k-points, spin-polarised, light settings): 11 s on 4 vCPUs (AMD EPYC).", "r²SCAN single point with exchange couplings (6 atoms, 972 k-points, spin-polarised): 8.3 min on 8 vCPUs (Intel Xeon).", "UppASD, classical Heisenberg Monte Carlo temperature scan with the model's ground state (2 spins and 992 couplings per cell, supercells of some thousands of spins): 8.1 min on 2 vCPUs (Intel Xeon).", "Together these used 83 vCPU-minutes."]}}